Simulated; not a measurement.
{"formula": "Al8SbAs7", "space_group": "F-43m", "property": "barrier to an ion's migration", "of": {"ion": "Al", "charge": 3, "mechanism": "vacancy", "path": "the easiest"}, "method": {"name": "r²SCAN in a supercell, on paths from nudged elastic bands in the learned potential PET-MAD", "program": "The DFT code, with UPET 0.3.1 and ASE 3.30 for the paths"}, "notes": ["The barrier is the least energy, above the lowest form of one isolated vacancy, at which the hops that were found join into an endless path. The energy to make the vacancy, its binding to other defects, and zero-point motion are left out.", "The supercell has 64 atoms and repeats every 11.5 Å, with the crystal's lattice held. The vacancy is made by removing Al³⁺, against a uniform background charge, so no polaron goes with it. A real vacancy may take a lower charge than that.", "The potential's own values come from structures that the learned potential PET-MAD relaxed and DFT didn't. The potential was trained on r²SCAN, and has no notion of charge.", "The limiting hop is that of DFT's path, and needn't be the one that sets the potential's own barrier.", "An element's sites are numbered in the order in which the structure lists them.", "Fixed settings of the search for hops, unless a run says otherwise: BFGS relaxes the defect's forms to 0.015 eV/Å or for 150 steps, whichever comes first. A band starts with 5 to 9 images between its ends, and has springs of 1 eV/Å² and the improved tangent. FIRE moves it to 0.3 eV/Å or for 25 steps, and then, with its top image climbing and looser limits for the others, to 0.04 eV/Å or for 80 steps. A band that passes a resting place is split there. A top image that hasn't settled is then moved on its own, by BFGS. A hop is given up if its ends relax to other places, if over 0.12 eV/Å is left on its top image, or if an atom jumps over 2.2 Å between images. In a larger cell BFGS relaxes each form and saddle to 0.01 eV/Å or for 110 steps, with a saddle kept from moving along its band. Any band still running 120 minutes into the search is stopped, and so is any relaxation at 180 minutes.", "Fixed settings of DFT's correction of a hop: it takes up to 10 quasi-Newton steps, which start from the potential's force constants and move no atom over 0.2 Å. They end once the next is predicted to change the energy by under 0.02 eV, or 0.06 after the last that is allowed, and that change is added. A saddle whose first forces reach 0.15 eV/Å (rms) is also tested by a step off it, if any step is left.", "The values leave out spin–orbit coupling.", "The remaining notes are on the crystal's structure and ground state.", "The gap in r²SCAN is typically 20 to 30% too narrow, by our tests.", "With spin–orbit coupling a gap in r²SCAN is usually too narrow, so it needn't be nearer the real one than the gap without."], "caution": "Some of these results are doubtful; see the notes after them.", "structure": {"cell": {"a": 11.485}, "sites": [["Al", "16e", 0.13, 0.13, 0.13], ["Al", "16e", 0.6246, 0.6246, 0.6246], ["Sb", "4a", 0, 0, 0], ["As", "4b", 0.5, 0.5, 0.5], ["As", "24g", 0.5004, 0.25, 0.25]], "relaxed_in": "r²SCAN", "starting_structure": "an ordered model of a disordered alloy, made by putting other elements into a structure from the Materials Project or the Crystallography Open Database and relaxing it with the learned potential PET-OMat"}, "values": {"barrier_eV": 2.02, "path_crosses_the_crystal": "in all three directions", "hops_calculated_in_DFT": [{"between": "Al1 and Al1", "length_Å": 3.9, "direction": "along ⟨110⟩", "saddle_above_the_lowest_form_eV": 1.87}, {"between": "Al1 and Al1", "length_Å": 4.22, "direction": "along ⟨110⟩", "saddle_above_the_lowest_form_eV": 2.02}], "neighbours_of_the_moving_ion": {"at_the_limiting_saddle": "1 Sb at 2.48 Å and 2 As at 2.54 Å", "nearest_other_atom_there": "As at 3.07 Å", "nearest_Sb_there_had_they_not_moved": "2.27 Å", "nearest_Sb_when_it_is_on_its_lattice_site": "1 at 2.59 Å"}, "by_the_learned_potential_alone": {"barrier_without_size_correction_eV": 1.38, "energies_along_the_limiting_hop_without_size_correction_eV": [0.0, 0.18, 0.95, 1.35, 1.27, 1.13, 1.18, 1.09, 0.72, 0.19, 0.0], "limiting_hop_bows_by_Å": 0.9}}, "ground_state": {"method": "r²SCAN", "program": "dft", "energy_above_hull_meV_per_atom": 20, "magnetic_order": "none"}, "notes_on_the_results": {"notes": ["As the potential relaxes it in this supercell, without DFT, the vacancy is lowest at Al1. It is 0.77 eV higher at Al2.", "The barrier isn't corrected for the strain between the defect and its periodic copies, which is often worth 0.1 eV. The potential's correction, from a cell of 256 atoms (19.9 Å), wasn't applied, since the potential is too far from r²SCAN here. By a sum over point charges, the charge's interaction with its copies makes the barrier too high by about 1.2 eV divided by the static permittivity, which wasn't calculated.", "In the potential, and before any correction for the cell's size, the limiting hop has a resting place on the way, 0.22 eV below the saddle.", "On the potential's vacancy and saddle, r²SCAN found forces of 0.41 eV/Å (rms). Relaxing them in r²SCAN moved atoms by up to 0.70 Å. That took 4 steps for the vacancy and 5 steps for the saddle.", "In the supercell the potential has 1.35 eV for the saddle that limits its own easiest path, and on the same structures, with no atom moved, a second potential, PET-OMat, has 1.38 eV.", "The search follows a limited number of forms and hops, and can miss a lower path. Of 7 candidate hops, 2 were followed to a saddle."]}, "run_times": {"this_property": ["The learned potential PET-MAD, relaxations and nudged elastic bands for a vacancy's hops (63 atoms, at least 2 paths, minima and saddles relaxed again with 255 atoms): 2.3 min on 16 vCPUs (Intel Xeon).", "The learned potential PET-MAD, finite-difference Hessian to precondition DFT's steps, 3 runs (63 atoms): 58 to 59 s each on 4 vCPUs (AMD EPYC), summing to 2.9 min.", "r²SCAN single point, 19 runs (63 atoms, 1 k-point, charged cell): 13 to 25 s each on 4 vCPUs (AMD EPYC), summing to 6.1 min.", "Together these used 73 vCPU-minutes."]}}